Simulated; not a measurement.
{"formula": "Sr6YGa(BO3)6", "space_group": "R-3", "property": "spin–orbit splittings at the band edges", "method": {"name": "r²SCAN with spin–orbit coupling", "program": "dft", "known_error": "In our tests on 11 semiconductors with no atom heavier than tellurium, r²SCAN's split-off energies were typically 5% under the measured ones (in Carrier and Wei, arXiv:cond-mat/0403409), while its gaps are usually too narrow, and its spin splittings have had only one test against measurement (Sakano et al., arXiv:1205.3005)."}, "notes": ["The bands, and so the gap, were made self-consistent with spin–orbit coupling, with no atom moved.", "The crystal has an inversion, which with time reversal keeps every level twofold, so no band's spins are split.", "Coordinates of k are in the reciprocal axes of the conventional cell.", "The remaining notes are on the crystal's structure and ground state.", "The gap in r²SCAN is typically 20 to 30% too narrow, by our tests."], "values": {"r²SCAN_gap_without_the_coupling_eV": 5.41, "r²SCAN_gap_with_the_coupling_eV": 5.41, "valence_top_at": "zone-boundary point k = (0.5, 0, 0.5)", "conduction_bottom_at": "Γ", "valence_spin_splitting_meV": 0, "valence_spin_splitting_coefficient_α_eV_Å": 0, "conduction_spin_splitting_meV": 0, "conduction_spin_splitting_coefficient_α_eV_Å": 0}, "structure": {"cell": {"a": 12.19, "c": 9.134}, "sites": [["Sr", "18f", 0.0422, 0.4715, 0.305], ["Y", "3a", 0, 0, 0], ["Ga", "3b", 0, 0, 0.5], ["B", "18f", 0.057, 0.1919, 0.2419], ["O", "18f", 0.0069, 0.2628, 0.1914], ["O", "18f", 0.0324, 0.8714, 0.151], ["O", "18f", 0.0433, 0.1563, 0.3879]], "relaxed_in": "r²SCAN", "starting_structure": "a calculated one from the Materials Cloud three-dimensional crystals database, as copied in the data set Massive Atomic Diversity"}, "ground_state": {"method": "r²SCAN", "program": "dft", "energy_above_hull_meV_per_atom": 0, "magnetic_order": "none"}, "notes_on_the_results": {"notes": ["Without the coupling, neither edge is a threefold level that lies clear of the other bands, so no split-off energy is given."]}, "run_times": {"this_property": ["r²SCAN+SOC single point with band energies (32 atoms, 3×3×3 k-mesh, with a search for the band edges): 8.2 min on 16 vCPUs (AMD EPYC)."]}}